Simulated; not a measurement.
{"formula": "TiSe", "space_group": "P2_1/m", "property": "orbital make-up of the electronic states", "method": {"name": "r²SCAN+rVV10, with Löwdin's projections of the states", "program": "our DFT code", "known_error": "In our tests on 61 crystals, our DFT code and VASP agreed within 0.05 eV on a centre and 1 point on a share nine times in ten, but another choice of orbitals often changes a share by 10 to 60% of itself, and typically moves a centre by 0.1 eV, or by 0.3 for an early metal's d and 0.7 for a metal's p."}, "notes": ["Our DFT code projects the states on free atoms' orbitals, made orthogonal by Löwdin's method, and our own script averages over energy, so counts and shares are approximate.", "A shell's centre is the mean energy of the middle 80% of its filled states, over all its element's atoms, and its marks are the means around their 10% and 90% points. Its count includes its share of the bonds, so a formally empty shell has one too.", "Energies are from the Fermi level, and states are counted down to −17 eV. A shell may have gaps between its marks, so its centre is a mean and needn't be a level. Weight in a distant band can pull a mark far out, and the centre too.", "Densities of states are of both spins, and are converged to about 5%, except beside narrow peaks and in dips. Those at the Fermi level are averaged over about 0.1 eV, so beside a steep edge they take in its tail.", "The rest of the states lies in shells that aren't named, such as most elements' outer s, or in no orbital, as between the atoms. Most metals' empty p shells aren't projected on, so their neighbours' counts and shares take in part of that weight.", "These states are calculated without spin–orbit coupling, which would split Se 4p."], "values": {"filled_shells": {"Ti 3d": {"electrons_per_atom": 3.0, "centre_eV": -2.48, "lower_mark_eV": -6.5, "upper_mark_eV": -0.3}, "Se 4p": {"electrons_per_atom": 4.5, "centre_eV": -4.68, "lower_mark_eV": -6.4, "upper_mark_eV": -3.0}}, "states_at_the_fermi_level_per_eV_per_atom": 0.49, "mean_states_per_eV_per_atom_in_ranges_from_the_fermi_level": {"−1.5 to 0 eV": 0.44, "−0.3 to 0 eV": 0.67, "0 to 0.3 eV": 0.65, "0 to 1.5 eV": 1.12}, "shares_at_the_fermi_level_percent": {"Ti 3d": 87, "Se 4p": 8, "the rest": 5}, "states_at_the_fermi_level_per_eV_per_atom_of_its_element": {"Ti 3d": 0.85, "Se 4p": 0.078}}, "structure": {"cell": {"a": 3.392, "b": 3.387, "c": 6.427, "beta": 90.53}, "sites": [["Ti", "2e", 0.2416, 0.25, 0.1303], ["Se", "2e", 0.2537, 0.25, 0.7157]], "relaxed_in": "r²SCAN+rVV10", "starting_structure": "a calculated one from the Alexandria database"}, "ground_state": {"method": "r²SCAN+rVV10", "program": "our DFT code", "energy_above_hull_meV_per_atom": 73, "magnetic_order": "none"}, "notes_on_the_results": {"notes": ["Within 1.5 eV of the Fermi level the density of states, per eV and atom and averaged over about 0.1 eV, is highest (1.49) at the upper end of that range. Within 1.5 eV of the Fermi level it is lowest (0.18) at −0.55 eV.", "The remaining notes are on the crystal's structure and ground state.", "The crystal lies 73 meV per atom above another structure of this formula, one built by analogy with a form of TiS, in space group P-6m2.", "Another structure of this formula, a measured one (COD 1538229) in space group Pnma, lies 54 meV per atom below the crystal."]}, "run_times": {"this_property": ["Our DFT code, r²SCAN+rVV10 single point with density of states (4 atoms, 726 k-points, 3,610-point k-mesh for the density of states): 14 s on 16 vCPUs (AMD EPYC)."]}}